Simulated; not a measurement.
{"formula": "MoFe2P12", "space_group": "Pbcn", "property": "point defect", "of": {"defect": "N on P's site", "site": ["P", "8d", 0.1686, 0.016, 0.8044]}, "method": {"name": "r²SCAN supercell at one k-point, searched from several starting structures in PBEsol, corrected for its size, and set against HSE06's band edges", "program": "VASP 6.6.1, with our DFT code for the band edges and the permittivity, and pydefect 0.10.1 for the correction"}, "notes": ["N₂ is taken as no richer than at 1000 K and 1 bar, and all else is at 0 K.", "An electron that might trap itself beside it wasn't sought. Only the nearest neighbours are listed, so longer bonds may be left out. HSE06 may make the gap of a non-magnetic compound of Fe far too wide, as it does pyrite's by over 1 eV, so levels may lie nearer one edge or both than is given. The edges' error also passes into the formation energies of charged states, and of those with a shallow or localised carrier.", "The remaining notes are on the crystal's structure and ground state.", "r²SCAN puts the magnetic metals Cr, Fe and Co too low in energy beside many of their compounds, so one that has been made can seem unstable, most of all where that element is among its competing phases."], "caution": "Some of these results are doubtful; see the notes after them.", "values": {"host_band_gap_eV": 0.64, "stable_charges": [0], "transition_levels": [], "formation_energy_with_fermi_level_at_valence_band_top_eV": {"0": 2.54}, "formation_energy_with_fermi_level_in_mid_gap_eV": 2.54, "growth_for_these_energies": {"favours_the_defect": "most", "chemical_potentials_from_elements_at_0_K_eV": {"N": -1.03, "P": -0.15}, "in_equilibrium_with": ["N₂ gas at 1000 K and 1 bar", "solid MoP₄ from the Materials Project", "solid MoP₂ from the Materials Project"]}}, "structure": {"cell": {"a": 13.734, "b": 5.676, "c": 11.102}, "sites": [["Mo", "4c", 0, 0.1001, 0.25], ["Fe", "8d", 0.1505, 0.3961, 0.5417], ["P", "8d", 0.0081, 0.2461, 0.6012], ["P", "8d", 0.0872, 0.4381, 0.3559], ["P", "8d", 0.0917, 0.235, 0.0609], ["P", "8d", 0.1686, 0.016, 0.8044], ["P", "8d", 0.1893, 0.3807, 0.7295], ["P", "8d", 0.2025, 0.0315, 0.5002]], "relaxed_in": "r²SCAN", "starting_structure": "a measured one from the Crystallography Open Database"}, "ground_state": {"method": "r²SCAN", "program": "our DFT code", "energy_above_hull_meV_per_atom": 3, "magnetic_order": "none"}, "notes_on_the_results": {"notes": ["Charges from +2 to −2 were calculated, in a supercell of 120 atoms whose images lie 11.4 Å apart. There, at one mean-value k-point, away from Γ, VASP relaxed 18 defect structures with PBEsol, and then, with r²SCAN, the best at each charge that the defect held. A relaxation stops, often at its first step in the second functional, once it is predicted to gain under 4 meV more in the first or 8 meV in the second, and that gain is counted. One that runs out of steps may have up to 50 meV left. The size correction (after Kumagai and Oba) uses a static permittivity of 23 to 24 by axis, from our DFT code's perturbation theory with r²SCAN. That functional gives this crystal a direct gap of only 0.53 eV, so the permittivity is a rough one, from a coarse k-mesh that avoids the points of high symmetry. Of three sites it is on the one that is lowest at a charge of 0, by 0.09 and 0.26 eV in PBEsol. Its other charges were started only there, and on another site its levels may differ. Of the six sites that P has, only three were calculated.", "Aligned by the mean electrostatic potential, HSE06's valence-band top lies 0.47 eV below r²SCAN's, and its conduction-band bottom 0.06 eV above r²SCAN's, whose gap is 0.10 eV with the supercell's settings. Unless it is said below, a deep level stays put while those edges move, so its depth changes by that edge's shift.", "The defect is neutral at every Fermi level, with no level in the gap.", "At a charge of 0, it has 3 P at 1.82 to 2.11 Å, where P had 3 P at 2.25 Å and 1 Mo at 2.48 Å (of which 1 Mo is now 2.84 Å away), and lies 0.4 Å off the site.", "These energies put the crystal 3 meV per atom above its competing phases of other formulas, which is within the functional's error, so it is taken as level with them, which narrows the chemical potentials' range or fixes them.", "With the Fermi level at the valence-band top, the formation energy is 4.95 eV at a charge of −2. By these runs that charge is never stable, and in a larger cell the defect may not keep it.", "The remaining notes are on the crystal's structure and ground state.", "In r²SCAN, a gap as narrow as this crystal's is often half the real one, or less."], "on_the_method": {"known_error": "This sort of defect wasn't checked systematically, but donors' levels deeper than 0.1 eV were 0.4 eV from measured ones on average, and anion vacancies' 0.6 eV; formation energies were 0.5 eV off for Schottky and Frenkel pairs, nearly all in halides, and a like calculation of neutral oxygen vacancies was 0.8 eV off."}}, "run_times": {"this_property": ["Our DFT code, r²SCAN single point (60 atoms, 12 k-points): 29 s on 4 vCPUs (AMD EPYC).", "Our DFT code, HSE06 single point with band energies (60 atoms, 8 k-points, bands at 2 k-points): 6.2 min on 32 vCPUs (AMD EPYC).", "Our DFT code, r²SCAN single point with band energies (60 atoms, 45 k-points, bands at 4 k-points): 18 s on 16 vCPUs (AMD EPYC).", "Our DFT code, r²SCAN DFPT permittivity and Born charges with their ground state (60 atoms, 12 k-points): 30 min on 16 vCPUs (AMD EPYC).", "Our DFT code, r²SCAN DFPT Γ-point phonons with their ground state (60 atoms, 12 k-points): 11 h on 16 vCPUs (AMD EPYC).", "pydefect, finite-size charge corrections, 14 runs: 3 to 4 s each on 4 vCPUs (AMD EPYC), summing to 44 s.", "Its runs, timed or not, include those on the perfect crystal, and any on an element, but not those behind its hull of competing phases."]}}